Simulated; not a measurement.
{"conductor": "OsAl (CsCl type)", "grain_boundary": "asymmetric 61.9° boundary (1 -5 5)/(-7 -1 1) (Σ17)", "series": ["Asymmetric high-angle grain boundaries in OsAl (CsCl type)", "The asymmetric 61.9° boundary (1 -5 5)/(-7 -1 1) (Σ17) in cubic conductors"], "method_of_the_energies": "Plane-wave PAW DFT in our DFT code, at 0 K, without vibrations or spin–orbit coupling. The periodic cell has 296 atoms, and two boundaries about 16 Å apart, which an inversion makes alike. r²SCAN relaxed its atoms (to 0.015 eV/Å, on a coarser mesh, and without the program's test for saddles) and its third vector. The energies are single points on a mesh of 16 k-points in the whole zone, in a single layer along the normal, with a Gaussian smearing of 0.15 eV extrapolated to none, and with the search for lower electronic states on. Those in PBEsol and RPBE are on r²SCAN's structures, scaled evenly to each method's own bulk volume. The plane waves fade out smoothly around 540 eV in r²SCAN, 450 eV in PBEsol and 450 eV in RPBE. The boundary's energy is the excess over the perfect crystal, on the same k-points in the plane, so that much of their error cancels.", "method_of_the_resistance": "Landauer transmission at zero bias between two semi-infinite perfect crystals, from plane-wave PAW DFT in our DFT code, in r²SCAN, PBEsol, LAK (the meta-GGA of Lebeda, Aschebrock and Kümmel) and PBEsol+SOC (with spin–orbit coupling), all on one structure. The junction's potential comes from a slab of 434 atoms, with about 15 Å or more of each crystal, k-points that span 38 Å or more, a Gaussian smearing of 0.1 eV and no search for lower electronic states. Each crystal's potential comes from a bulk run of its own. The plane waves fade out smoothly around 540 eV in r²SCAN, 330 eV in PBEsol, 570 eV in LAK and 330 eV in PBEsol+SOC. The conductance per area, G, is averaged over the electrons' energies at 300 K, with the atoms at rest, and is summed over 38 inequivalent k-points in r²SCAN, on a fixed mesh of 12×6. With G₁ and G₂ the perfect crystals' ballistic conductances, the specific resistance is 1/G − (1/G₁ + 1/G₂)/2, a formula that takes the arriving electrons' directions to be randomised. 1 fΩ m² is 10⁻¹⁵ Ω m². The junction is one boundary of the periodic cell, cut midway to the next on each side, and not relaxed again. The program's second, refined self-consistent run was left out.", "structure_found_by": "Learned potentials only proposed the structures. 4 independent searches, and one more from their best, made 8,932 trials on the learned NEP89 and PET-MAD-XS, many with annealing, that varied the grains' slide and the boundary's number of atoms, and exchanged unlike atoms, at the crystal's own composition. The learned PET-MAD ranked the best, and another learned potential annealed the lowest again. r²SCAN relaxed 13 candidates, and this is the lowest that ended soundly, as the relaxation's mesh ranked them. No larger repeat was tried, and the search kept the boundary to a layer about 10 Å thick.", "tests": "These tests began from our usual meshes, which have a single layer of k-points along the normal. We tested one randomly drawn high-angle boundary in each of nine conductors, in r²SCAN. Grains about 1.7 times as thick changed the energy by at most 3%. Outside MoSi2, they changed the resistance by 4% in Cu and by under 2% in the rest. In six, 18 Å of each crystal in place of 11, and a finer sum over k-points, each changed the resistance by under 1%. MoSi2's changed by 7% with a longer slab and by 2% with a finer sum. Searches twice as long, from other seeds, changed the energy by at most 1.9% for eight boundaries in elemental metals and eight in compounds, but two of their resistances by 5 and 9%. For one boundary each in CoAl, RhAl, IrAl, NiSi and NiSi2, 22 Å of each crystal in place of 15 changed the resistance by at most 0.4%, though a crystal's potential had strayed by up to 0.5 eV. On 15 ordered grain boundaries in 11 conductors, 25 Å of each crystal in the slab changed the resistance by at most 0.5%. As a second code, SIESTA with TBtrans repeated 21 of our smaller general boundaries and faults in PBEsol, on the same structures and by the same formula. Of those, 9 had guests, and all were drawn at random. Our DFT code's whole resistance differed from SIESTA's by a median 0.9%, and by at most 19%.", "lab_check": "We found no usable measurement of the resistance of a boundary or fault in such a compound. On elemental metals' clean boundaries this method missed its lab check, as in earlier studies, since real polycrystals resisted up to several times as much. These energies haven't been compared with measurements.", "geometry": {"chosen": "At random, from the boundaries with unlike planes on the two sides that fit a small periodic cell, are turned by over 15° and lie over 10° from a symmetric one, leaving out those near Σ3 to Σ11. It stands for a general boundary, but isn't a draw from a real film's.", "lower grain": {"plane": "(1 -5 5)", "along_x": "[0 -1 -1]"}, "upper grain": {"plane": "(-7 -1 1)", "along_x": "[0 -1 -1]"}, "disorientation_deg": 61.9, "that_smallest_equivalent_rotation's_axis_from_the_boundary's_normal_deg": 37, "sigma": 17, "largest_strain_of_either_grain_in_the_plane_percent": 0.0, "r²SCAN_lattice_constants_A": [2.998, 2.998, 2.998]}, "energy_J_m2": {"r²SCAN": 1.46, "PBEsol": 1.46, "RPBE": 1.29}, "resistance": {"r²SCAN": {"specific_resistance_fOhm_m2": 1.95, "conductance_per_fOhm_m2": 0.3698, "perfect_crystal's_ballistic_conductance_per_fOhm_m2": {"lower grain": 1.37, "upper grain": 1.28}, "percent_of_channels_reflected": {"lower grain": 73.0, "upper grain": 71.0}, "percent_that_must_reflect_for_want_of_a_channel_at_the_same_wavevector_of_this_cell": {"lower grain": 10.0, "upper grain": 3.0}, "change_in_the_resistance_on_every_other_k_point_percent": 1.2}, "PBEsol": {"specific_resistance_fOhm_m2": 1.84, "conductance_per_fOhm_m2": 0.3856, "perfect_crystal's_ballistic_conductance_per_fOhm_m2": {"lower grain": 1.38, "upper grain": 1.28}, "percent_of_channels_reflected": {"lower grain": 72.0, "upper grain": 70.0}, "percent_that_must_reflect_for_want_of_a_channel_at_the_same_wavevector_of_this_cell": {"lower grain": 9.0, "upper grain": 3.0}, "change_in_the_resistance_on_every_other_k_point_percent": 1.5}, "LAK": {"specific_resistance_fOhm_m2": 2.05, "conductance_per_fOhm_m2": 0.3552, "perfect_crystal's_ballistic_conductance_per_fOhm_m2": {"lower grain": 1.35, "upper grain": 1.27}, "percent_of_channels_reflected": {"lower grain": 73.6, "upper grain": 71.9}, "percent_that_must_reflect_for_want_of_a_channel_at_the_same_wavevector_of_this_cell": {"lower grain": 9.0, "upper grain": 3.0}, "change_in_the_resistance_on_every_other_k_point_percent": 0.5}, "PBEsol+SOC": {"specific_resistance_fOhm_m2": 1.88, "conductance_per_fOhm_m2": 0.3719, "perfect_crystal's_ballistic_conductance_per_fOhm_m2": {"lower grain": 1.25, "upper grain": 1.22}, "percent_of_channels_reflected": {"lower grain": 70.2, "upper grain": 69.4}, "percent_that_must_reflect_for_want_of_a_channel_at_the_same_wavevector_of_this_cell": {"lower grain": 7.0, "upper grain": 5.0}, "change_in_the_resistance_on_every_other_k_point_percent": 0.8}}, "its_range_across_methods_as_percent_of_their_mean": 10.8, "resistivity_that_one_such_boundary_across_a_line_every_10_nm_would_add_uOhm_cm": {"r²SCAN": 19.5, "PBEsol": 18.4, "LAK": 20.5, "PBEsol+SOC": 18.8}, "resistance_over_that_of_a_wall_that_scatters_every_electron_at_random": {"r²SCAN": 2.6, "PBEsol": 2.4, "LAK": 2.7, "PBEsol+SOC": 2.3}, "copper_by_the_same_methods": {"of": "the same boundary", "specific_resistance_fOhm_m2": {"r²SCAN": 0.145, "PBEsol": 0.145, "LAK": 0.148}, "this_one's_over_that": {"r²SCAN": 13, "PBEsol": 13, "LAK": 14}}, "another_form_of_this_boundary": {"about": "In r²SCAN, the highest form on which one of the searches ended, as the relaxation's mesh ranked them.", "energy_J_m2": 1.48, "specific_resistance_fOhm_m2": 2.23}, "the_boundary": {"about": "In r²SCAN, against the perfect crystal with as many atoms. An atom is disturbed if its dozen or so nearest neighbours lie, as a root mean square, over 0.26 Å from their places on either side, where one of the wrong element counts as missing.", "repeat's_area_A2": 128.3, "excess_volume_A3_per_A2": 0.42, "disturbed_atoms_per_nm2": 38.2, "thickness_of_their_layer_A": 6.0, "change_in_pairs_within_2.8_A_per_nm2": {"Al–Al": 3.9, "Al–Os": -41.3, "Os–Os": 15.6}, "shortest_distances_A": {"Al–Al": {"here": 2.49, "in_the_bulk": 3.0}, "Al–Os": {"here": 2.37, "in_the_bulk": 2.6}, "Os–Os": {"here": 2.47, "in_the_bulk": 3.0}}, "roomiest_hole's_distance_to_its_atoms_A": {"here": 2.27, "in_the_bulk": 1.68}}, "structure": {"repeat_in_the_plane_A": [[8.4784, 0.0, 0.0], [2.1196, 15.137, 0.0]], "lower_crystal": {"fills_the_heights_below_A": -0.105, "vectors_A": [[-4.2392, 0.0, 0.0], [-2.1196, -15.137, 0.0], [0.0, 2.968, 0.4197]], "atoms_A": [["Al", 4.239, -1.484, -0.21], ["Os", 2.12, 0.0, 0.0]]}, "atoms_between_A": [["Os", 2.12, -0.001, -0.008], ["Os", 6.358, 0.001, 0.008], ["Al", 8.48, 1.517, 0.245], ["Al", 4.238, 1.518, 0.246], ["Os", 2.12, 3.005, 0.481], ["Os", 6.359, 3.002, 0.489], ["Al", 4.24, 4.471, 0.72], ["Al", 8.477, 4.471, 0.72], ["Os", 6.358, 5.953, 0.897], ["Os", 2.119, 5.95, 0.898], ["Al", 8.479, 7.407, 1.084], ["Al", 4.237, 7.407, 1.089], ["Os", 6.357, 8.875, 1.218], ["Os", 2.118, 8.878, 1.219], ["Al", 8.476, 10.324, 1.381], ["Al", 4.238, 10.327, 1.381], ["Os", 2.118, 11.826, 1.589], ["Os", 6.355, 11.826, 1.589], ["Al", 4.237, 13.343, 1.794], ["Al", 8.476, 13.343, 1.803], ["Os", 6.353, 14.88, 2.076], ["Os", 2.121, 14.881, 2.077], ["Al", 2.118, 1.269, 2.319], ["Al", 6.356, 1.263, 2.331], ["Os", 8.475, 2.694, 2.636], ["Os", 4.238, 2.694, 2.637], ["Al", 2.118, 4.154, 2.834], ["Al", 6.356, 4.159, 2.836], ["Os", 8.477, 5.614, 3.038], ["Os", 4.236, 5.614, 3.039], ["Al", 2.117, 7.107, 3.186], ["Al", 6.356, 7.105, 3.189], ["Os", 8.474, 8.594, 3.366], ["Os", 4.236, 8.597, 3.375], ["Al", 6.354, 10.072, 3.529], ["Al", 2.117, 10.071, 3.529], ["Os", 4.235, 11.525, 3.609], ["Os", 8.475, 11.517, 3.613], ["Al", 2.11, 13.043, 3.807], ["Al", 6.361, 13.043, 3.807], ["Os", 4.235, 14.605, 4.053], ["Os", 8.476, 14.595, 4.068], ["Al", 4.239, 0.909, 4.523], ["Al", 8.471, 0.911, 4.525], ["Os", 2.116, 2.38, 4.765], ["Os", 6.355, 2.387, 4.769], ["Al", 8.476, 3.845, 5.105], ["Al", 4.234, 3.845, 5.105], ["Os", 2.116, 5.342, 5.156], ["Os", 6.356, 5.341, 5.161], ["Al", 8.475, 6.818, 5.285], ["Al", 4.237, 6.815, 5.289], ["Os", 2.12, 8.384, 5.474], ["Os", 6.352, 8.384, 5.474], ["Al", 8.475, 9.893, 5.585], ["Al", 4.236, 9.903, 5.602], ["Al", 8.474, 12.769, 5.635], ["Al", 4.235, 12.786, 5.638], ["Os", 2.117, 11.35, 5.964], ["Os", 6.353, 11.351, 5.967], ["Os", 6.355, 14.033, 6.175], ["Os", 2.114, 14.033, 6.176], ["Al", 6.354, 0.432, 6.408], ["Al", 2.115, 0.414, 6.418], ["Al", 2.115, 3.613, 7.054], ["Al", 6.355, 3.608, 7.061], ["Os", 4.228, 1.885, 7.137], ["Os", 8.478, 1.887, 7.139], ["Al", 2.117, 6.69, 7.295], ["Al", 6.354, 6.691, 7.298], ["Os", 8.475, 8.209, 7.501], ["Os", 4.234, 8.204, 7.513], ["Os", 4.237, 5.232, 7.556], ["Os", 8.475, 5.237, 7.557], ["Os", 2.113, 9.689, 7.79], ["Os", 6.356, 9.687, 7.791], ["Os", 4.233, 12.536, 7.991], ["Al", 8.471, 12.453, 8.102], ["Al", 2.125, 14.542, 8.526], ["Al", 6.344, 14.539, 8.526], ["Al", 6.354, 1.419, 8.91], ["Al", 2.114, 1.444, 8.912], ["Os", 4.235, 10.119, 9.105], ["Os", 8.474, 10.103, 9.134], ["Al", 4.236, 3.366, 9.261], ["Al", 8.472, 3.368, 9.264], ["Os", 2.139, 12.007, 9.379], ["Os", 6.328, 12.004, 9.38], ["Al", 2.112, 5.368, 9.598], ["Al", 6.352, 5.363, 9.6], ["Os", 8.473, 14.142, 9.923], ["Os", 4.234, 14.138, 9.928], ["Al", 8.473, 7.521, 9.992], ["Al", 4.234, 7.513, 10.003], ["Os", 4.22, 1.09, 10.31], ["Os", 8.487, 1.09, 10.31], ["Al", 2.115, 9.67, 10.571], ["Al", 6.352, 9.668, 10.571], ["Os", 6.352, 3.126, 10.775], ["Os", 2.117, 3.139, 10.779], ["Os", 8.471, 5.207, 11.008], ["Os", 4.233, 5.204, 11.011], ["Al", 4.233, 11.828, 11.024], ["Al", 8.472, 11.826, 11.029], ["Al", 6.358, 13.847, 11.378], ["Al", 2.11, 13.848, 11.38], ["Os", 2.112, 7.259, 11.482], ["Os", 6.356, 7.256, 11.481], ["Al", 6.353, 0.779, 11.798], ["Al", 2.114, 0.799, 11.834], ["Os", 4.232, 9.363, 11.875], ["Os", 8.473, 9.345, 11.895], ["Al", 8.475, 2.872, 12.208], ["Al", 4.233, 2.87, 12.212], ["Os", 6.351, 11.481, 12.406], ["Os", 2.116, 11.481, 12.406], ["Al", 2.112, 4.947, 12.583], ["Al", 6.354, 4.944, 12.583], ["Os", 4.235, 13.572, 12.852], ["Os", 8.473, 13.569, 12.866], ["Al", 4.235, 6.989, 12.957], ["Al", 8.472, 6.982, 12.964], ["Os", 8.466, 0.503, 13.275], ["Os", 4.24, 0.502, 13.277], ["Al", 6.35, 9.082, 13.39], ["Al", 2.117, 9.085, 13.393], ["Os", 6.354, 2.579, 13.68], ["Os", 2.113, 2.586, 13.692], ["Al", 8.474, 11.14, 13.832], ["Al", 4.233, 11.137, 13.84], ["Os", 8.473, 4.647, 14.076], ["Os", 4.233, 4.651, 14.077], ["Al", 2.117, 13.255, 14.293], ["Al", 6.351, 13.254, 14.293], ["Os", 2.117, 6.715, 14.465], ["Os", 6.352, 6.714, 14.469], ["Al", 2.115, 0.208, 14.724], ["Al", 6.353, 0.212, 14.731], ["Os", 8.472, 8.774, 14.871], ["Os", 4.235, 8.768, 14.873], ["Al", 4.237, 2.293, 15.146], ["Al", 8.47, 2.292, 15.148], ["Os", 6.356, 10.857, 15.296], ["Os", 2.113, 10.86, 15.3], ["Al", 6.353, 4.358, 15.551], ["Al", 2.115, 4.363, 15.557], ["Os", 8.474, 12.943, 15.73], ["Os", 4.233, 12.943, 15.732], ["Al", 8.475, 6.426, 15.949], ["Al", 4.233, 6.423, 15.956]], "upper_crystal": {"fills_the_heights_above_A": 16.058, "vectors_A": [[-4.2392, 0.0, 0.0], [-2.1196, -15.137, 0.0], [2.1196, 2.0776, 0.4197]], "atoms_A": [["Al", 8.474, 6.424, 15.953], ["Os", 6.354, 6.721, 14.483]]}}, "notes_on_the_results": {"doubts": ["In r²SCAN another form, within 0.02 J/m² of this one, resists 15% more."]}, "run_times": ["r²SCAN relaxation of the bulk, in our DFT code (2 atoms): 8 s on one H100.", "search for the boundary's low forms, on the learned potentials NEP89, PET-MAD-XS and PET-MAD, 5 runs: 7,027 to 7,152 s each on 32 vCPUs (AMD EPYC, Intel Xeon).", "anneals by molecular dynamics, and relaxations with a learned potential, and not DFT, 3 runs (292 to 300 atoms): 506 to 585 s each on one shared H100.", "r²SCAN relaxation of a form of the boundary, in our DFT code, 13 runs (292 to 304 atoms): 148 to 690 s each on 32 vCPUs (AMD EPYC, AMD EPYC 9755, Intel Xeon).", "r²SCAN single points of the grains' perfect crystals, in our DFT code, 2 runs (2 atoms): 13 to 77 s each on 16 vCPUs (AMD EPYC 9755, Intel Xeon Platinum 8488C).", "r²SCAN single point of the bicrystal, in our DFT code, in which at least one calculation stopped for want of memory, 2 runs: 3,363 to 4,808 s each on 32 vCPUs (AMD EPYC 9755).", "r²SCAN single point of the bicrystal, in our DFT code, 2 runs (292 to 296 atoms): 118 to 127 s each on one H100.", "PBEsol relaxation of the bulk, in our DFT code (2 atoms): 8 s on 16 vCPUs (Intel Xeon).", "PBEsol single point of the bicrystal, in our DFT code (296 atoms): 2,589 s on 32 vCPUs (AMD EPYC 9755).", "PBEsol single points of the grains' perfect crystals, in our DFT code (2 atoms): 69 s on 16 vCPUs (AMD EPYC).", "RPBE relaxation of the bulk, in our DFT code (2 atoms): 9 s on 16 vCPUs (Intel Xeon).", "RPBE single point of the bicrystal, in our DFT code (296 atoms): 2,136 s on 32 vCPUs (AMD EPYC 9755).", "RPBE single points of the grains' perfect crystals, in our DFT code (2 atoms): 61 s on 16 vCPUs (Intel Xeon Platinum 8259CL).", "r²SCAN transmission in our DFT code, 2 runs (432 to 434 atoms): 528 to 568 s each on one H100.", "PBEsol transmission in our DFT code (434 atoms): 208 s on one H100.", "LAK transmission in our DFT code (434 atoms): 619 s on one H100.", "PBEsol+SOC transmission in our DFT code (434 atoms): 1,911 s on one H100."]}